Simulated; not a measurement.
{"formula": "Er11In6Ge4", "space_group": "I4/mmm", "property": "Bader charges", "method": {"name": "r²SCAN, with Bader's analysis of the density", "program": "our DFT code", "known_error": "In our tests on ten compounds of lanthanides with 4f in the core, our DFT code's charge on the lanthanide was 0.03 to 0.08 e higher than VASP's, and no other element's differed by more."}, "notes": ["Sites are numbered by element in the order of the structure's list, and are given only where an element's atoms differ by 0.05 e or more.", "A Bader charge is not an oxidation state: in a salt it's usually smaller, and in an alloy it also counts how the atoms share the space.", "Our own script averages the atoms' charges, and gives any maximum of the density on a bond between two like atoms of a non-metal or metalloid to those atoms.", "Electrons between the atoms, as in an electride, count as an atom's unless the density has a maximum there.", "The remaining notes are on the crystal's structure and ground state.", "Er is calculated as trivalent, with its 4f electrons held in the core, so their moment and levels are left out. Its PAW file is pslibrary's, regenerated with an added f projector that was set by agreement with VASP."], "structure": {"cell": {"a": 11.355, "c": 16.08}, "sites": [["Er", "4e", 0, 0, 0.3314], ["Er", "8h", 0.1683, 0.1683, 0], ["Er", "16n", 0, 0.25, 0.1872], ["Er", "16n", 0, 0.3459, 0.3987], ["In", "8h", 0.3713, 0.3713, 0], ["In", "16m", 0.2063, 0.2063, 0.3296], ["Ge", "4d", 0, 0.5, 0.25], ["Ge", "4e", 0, 0, 0.1221], ["Ge", "8i", 0.3466, 0, 0]], "relaxed_in": "r²SCAN", "starting_structure": "a calculated one from the Materials Project"}, "values": {"mean_charges_e": {"Er": 1.45, "In": -1.28, "Ge": -2.07}, "charges_of_unlike_sites_e": {"Er1": 1.45, "Er2": 1.5, "Er3": 1.47, "Er4": 1.41, "In1": -0.85, "In2": -1.49, "Ge1": -2.09, "Ge2": -2.13, "Ge3": -2.03}, "mean_basin_volumes_Å3": {"Er": 18.2, "In": 31.7, "Ge": 32.2}}, "ground_state": {"method": "r²SCAN", "program": "our DFT code", "energy_above_hull_meV_per_atom": 0, "magnetic_order_without_4f_moments": "none"}, "run_times": {"this_property": ["Our DFT code, r²SCAN single point with Bader charges (42 atoms, 5×5×5 k-mesh): 44 s on 16 vCPUs (AMD EPYC)."]}}